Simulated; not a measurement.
{"formula": "MnV2TeO7", "space_group": "P-1", "property": "refractive index and optical absorption", "method": {"name": "r²SCAN+U by independent particles, moved to HSE06's gap, without excitons, local fields, phonons or spin–orbit coupling", "program": "dft", "known_error": "We have no test on magnets, and in our tests on 54 other crystals with direct gaps over 1.2 eV, it missed the refractive index measured below the gap by 3% on average."}, "notes": ["In a magnet one shift for all transitions is crude, and those within an ion's own shell, which colour many such crystals, are missing. If p, d or f levels of Te form a band edge, spin–orbit coupling mixes them, which can brighten a weak or forbidden transition, though not one that parity forbids, and can shrink the spread between polarisations.", "The onsets share the error of HSE06's gap. In our tests on 44 magnetic insulators of 3d metals, HSE06 missed the measured gap, mostly an edge of absorption, by 0.7 eV on average, and was usually too wide.", "Coordinates of k are in the reciprocal axes of the conventional cell.", "The remaining notes are on the crystal's structure and ground state.", "In our tests on oxides, the gap in r²SCAN with a U missed measured ones by 0.5 eV on average, and was about as often too wide as too narrow.", "r²SCAN+U can choose the wrong magnetic order, or give one to a crystal that really has none."], "structure": {"cell": {"a": 6.71, "b": 6.906, "c": 7.843, "alpha": 94.22, "beta": 113.66, "gamma": 114.83}, "sites": [["Mn", "2i", 0.0573, 0.4322, 0.3213], ["V", "2i", 0.0081, 0.0671, 0.8268], ["V", "2i", 0.4737, 0.6129, 0.8306], ["Te", "2i", 0.4452, 0.8088, 0.2143], ["O", "2i", 0.0529, 0.1317, 0.3474], ["O", "2i", 0.1542, 0.7568, 0.2463], ["O", "2i", 0.2345, 0.0911, 0.0852], ["O", "2i", 0.2509, 0.595, 0.6173], ["O", "2i", 0.2888, 0.7251, 0.9417], ["O", "2i", 0.3224, 0.3181, 0.8667], ["O", "2i", 0.3538, 0.5147, 0.2457]], "relaxed_in": "r²SCAN+U (U = 1.7 eV on Mn and 1 eV on V)", "starting_structure": "a measured one from the Crystallography Open Database"}, "values": {"refractive_index_at_long_wavelengths": 2.13, "electronic_permittivity": 4.53, "refractive_index_at_589_nm": 2.23, "refractive_index_at_589_nm_by_polarisation": {"at 48° from b": 2.11, "at 34° from a": 2.22, "at 50° from c": 2.34}, "birefringence_at_long_wavelengths": 0.169, "birefringence_at_589_nm": 0.232, "abbe_number": 12, "onset_of_direct_absorption_at_1_per_μm_eV": 2.84, "onset_above_band_gap_eV": 0.04, "onset_of_direct_absorption_at_10_per_μm_eV": 3.47, "direct_absorption_at_589_nm_per_μm": 0, "efficiency_of_an_ideal_solar_cell_0.5_μm_thick_by_direct_absorption_percent": 6.3}, "ground_state": {"method": "r²SCAN+U", "program": "dft", "energy_above_hull_meV_per_atom": 0, "magnetic_order": "ferromagnetic"}, "notes_on_the_results": {"notes": ["Every transition is moved up by 1.41 eV, which makes the least direct gap 2.84 eV, as in HSE06. The band gap in HSE06 is 2.80 eV, and without phonons nothing is absorbed between the two.", "The transition across r²SCAN+U's least direct gap, at a point near k = (0.28, −0.08, 0.35), is weak: its Kane energy 2|p|²/m is 0.06 eV, as a mean over polarisations. No transition at that point up to 3.0 eV higher has a mean Kane energy of 1 eV.", "Some polarisation reaches 1 per μm at 2.84 eV, and at 3.13 eV all of them do, a spread of 0.29 eV. The first polarisation lies at 51° from a and the last at 13° from b, 87° apart.", "Up to 10 eV, the mean ε₂, smoothed, has peaks of 2.1 at 3.7 eV and 5.8 at 8.2 eV.", "Sunlight (AM1.5G) offers 3.1 mA/cm² above the band gap of 2.80 eV, of which a film 500 nm thick on a mirror, with no reflection at its front, absorbs 2.7. With only the radiative loss of a perfect absorber with that gap, a film's efficiency would be 6.3%."]}, "run_times": {"this_property": ["HSE06 single point with band energies (22 atoms, 3×3×3 k-mesh, bands at 4 k-points, spin-polarised): 77 s on 16 vCPUs (AMD EPYC).", "r²SCAN+U single point with independent-particle optics, 2 runs (22 atoms, 192 k-points, spin-polarised): 1.7 min (1 k-point for the optics, 59 empty bands) and 36 min (94 empty bands) on 16 vCPUs (AMD EPYC).", "Together these used 10 vCPU-hours."]}}